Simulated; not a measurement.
{"formula": "Ir3Ga2S2", "space_group": "R-3m", "property": "relaxed structure and formation energy", "method": {"name": "r²SCAN", "program": "our DFT code", "known_error": "On compounds other than oxides and halides in our tests, it missed measured formation enthalpies by 0.06 eV per atom and volumes by 1.6% on average. Its competing phases and elements may have used any of our builds. Put on one zero, their energies agreed within 0.13 meV per atom in nine of ten, but about one magnetic run in fifty ended in another state."}, "notes": ["The values with spin–orbit coupling rest on a further run, with no atom moved. All the others leave it out. In our tests on six compounds, our DFT code and VASP differed by 0.01 eV per atom on average in the coupling's effect on the formation energy.", "The hull is built from a list of measured and predicted phases of these elements, in the same method. Most of those were relaxed by a learned potential and then loosely by DFT, which in a few left the potential's cell as it was.", "In our tests the cohesive energies of 22 transition metals missed by 0.4 eV per atom on average, and a compound carries its elements' errors in proportion.", "The states at the Fermi level are averaged over about 0.1 eV.", "A label such as Ga1 counts that element's sites, in the structure's order.", "The formation energy is relative to fcc Ir, α-Ga and orthorhombic S₈.", "Our list of phases has no other structure of this formula, so none was compared."], "values": {"formation_energy_eV_per_atom": -0.343, "energy_above_hull_meV_per_atom": 150, "cohesive_energy_eV_per_atom": 5.05, "band_gap_eV": 0.0, "states_at_fermi_level_per_eV_per_atom": 0.5, "unenhanced_sommerfeld_coefficient_mJ_per_K2_per_mol_of_atoms": 1.19, "density_g_per_cm3": 11.47, "volume_Å3_per_atom": 16.14, "magnetic_order": "none", "formation_energy_with_spin_orbit_eV_per_atom": -0.323, "band_gap_with_spin_orbit_eV": 0.0, "states_at_fermi_level_with_spin_orbit_per_eV_per_atom": 0.55, "dimensions_of_bonding": 3, "is_polar": false, "nearest_neighbours_Å": {"Ir–S": 2.29, "Ga–S": 2.6, "Ir–Ga": 2.65}, "neighbours": {"Ir": "2 S at 2.29 Å (180° apart), 4 Ga (2 at 2.65 and 2 at 2.78 Å) and 4 Ir at 2.78 Å", "Ga1": "6 Ir at 2.65 Å", "Ga2": "2 S at 2.60 Å and 6 Ir at 2.78 Å", "S": "3 Ir at 2.29 Å and 1 Ga at 2.60 Å"}, "shortest_distances_of_other_pairs_Å": {"Ga–Ga": 3.84}, "lowest_mixture_of_other_formulas": [{"formula": "IrGa", "space_group": "C2/m", "share_of_atoms": 0.5, "formation_energy_eV_per_atom": -0.441, "structure_is_by_analogy": true}, {"formula": "Ir2S3", "space_group": "R-3c", "share_of_atoms": 0.417, "formation_energy_eV_per_atom": -0.506, "structure_is_from": "the Materials Project"}, {"formula": "Ga3IrS3", "space_group": "Cm", "share_of_atoms": 0.083, "formation_energy_eV_per_atom": -0.733, "structure_is_from": "our own calculations"}], "energy_above_that_mixture_meV_per_atom": 150}, "structure": {"cell": {"a": 5.551, "c": 12.699}, "sites": [["Ir", "9d", 0.5, 0, 0.5], ["Ga", "3a", 0, 0, 0], ["Ga", "3b", 0, 0, 0.5], ["S", "6c", 0, 0, 0.2951]], "relaxed_in": "r²SCAN", "before_relaxation": {"source": "a guess, made by putting other elements into a known structure and scaling its cell", "space_group": "R-3m", "cell": {"a": 5.36, "c": 13.777}, "sites": [["Ir", "9d", 0.5, 0, 0.5], ["Ga", "3a", 0, 0, 0], ["Ga", "3b", 0, 0, 0.5], ["S", "6c", 0, 0, 0.279]]}}, "notes_on_the_results": {"notes": ["DFT reaches this structure both by itself and after a learned potential has taken the relaxation's first steps. No distortion of lower symmetry was looked for, except any that an order of spins or orbitals brings, so the crystal may be unstable against one.", "The IrGa in the mixture lies 11 meV per atom below a measured form, which is in space group Pm-3m (COD 1523837).", "No lower state came from starting with parallel spins."]}, "run_times": {"relaxation_and_ground_state": ["The learned potential PET-MAD, first guess at the structure, which DFT may not use (7 atoms): 12 s on 4 vCPUs (AMD EPYC).", "Our DFT code, r²SCAN single point, 6 runs (7 atoms): from 9 s (7×7×7 k-mesh, light settings) to 19 s (900 k-points) on 4 vCPUs (Intel Xeon), summing to 84 s.", "Our DFT code, r²SCAN relaxation, 3 runs (7 atoms): from 9 s (5×5×5 k-mesh, 2 steps) to 18 s (7×7×7 k-mesh, 6 steps) on 4 vCPUs (Intel Xeon), summing to 40 s.", "Our DFT code, r²SCAN single point with band energies (7 atoms, 432 k-points, bands at 247 k-points): 13 s on 16 vCPUs (Intel Xeon).", "Our DFT code, r²SCAN single point with density of states (7 atoms, 243 k-points, 1,944-point k-mesh for the density of states): 29 s on 4 vCPUs (Intel Xeon).", "Our DFT code, r²SCAN+SOC single point with density of states (7 atoms, 243 k-points, 1,944-point k-mesh for the density of states): 24 s on 16 vCPUs (Intel Xeon).", "Together these used 21 vCPU-minutes."]}}